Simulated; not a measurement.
{"formula": "SrCuSF", "space_group": "P4/nmm", "property": "point defect", "of": {"defect": "interstitial H"}, "method": {"name": "HSE06 supercell at one k-point, with the atoms held where r²SCAN left them after a search in PBEsol, and corrected for its size", "program": "VASP 6.6.1, with our DFT code for the band gap and the permittivities, and pydefect 0.10.1 for the correction", "known_error": "Hydrogen's levels were 0.09 eV from measured ones on average in eight semiconductors."}, "notes": ["Charges from +1 to −1 were calculated, in a supercell of 64 atoms whose images lie 11.1 Å apart. There, at one mean-value k-point, away from Γ, VASP relaxed eleven defect structures with PBEsol, and then, with r²SCAN, the best at each charge that the defect held. A relaxation stops, often at its first step in the second functional, once it is predicted to gain under 4 meV more in the first or 8 meV in the second, and that gain is counted. One that runs out of steps may have up to 50 meV left. The size correction (after Kumagai and Oba) uses a static permittivity of 10.9 to 13.3 by axis.", "Only its likeliest places were calculated, so a lower one may have been missed. Only the nearest neighbours are listed, so longer bonds may be left out.", "The remaining notes are on the crystal's structure and ground state.", "r²SCAN puts Cu's and Ag's filled d levels too high, so such a compound's gap is typically 0.6 to 1.1 eV too narrow, and can close."], "caution": "Some of these results are doubtful; see the notes after them.", "values": {"host_band_gap_eV": 2.87, "stable_charges": [1, -1], "further_charges_may_be_stable": true, "transition_levels": [{"charges": "+1/-1", "above_valence_band_eV": 1.42, "below_conduction_band_eV": 1.45}]}, "structure": {"origin_choice": 2, "cell": {"a": 3.935, "c": 8.664}, "sites": [["Sr", "2c", 0.25, 0.25, 0.3308], ["Cu", "2a", 0.75, 0.25, 0], ["S", "2c", 0.25, 0.25, 0.8396], ["F", "2b", 0.75, 0.25, 0.5]], "relaxed_in": "r²SCAN", "starting_structure": "a calculated one from the Materials Project"}, "ground_state": {"method": "r²SCAN", "program": "our DFT code", "energy_above_hull_meV_per_atom": 0, "magnetic_order": "none"}, "notes_on_the_results": {"notes": ["VASP then ran HSE06 on three of the defect's structures and on the perfect cell, with the atoms held. Those are the states that were stable in r²SCAN or might become so, and the hybrid hasn't tested any other charge. The valence-band top is the perfect cell's highest level, moved by r²SCAN's step from its k-point to the true top, and the gap of 2.9 eV is HSE06's by our DFT code.", "As the Fermi level rises through the gap, the defect's charge goes from +1 to −1. (+1/−1) lies 1.42 eV above the valence-band top and 1.45 eV below the conduction-band bottom. It takes more than one electron at once, but there the charge 0 lies 0.06 eV higher, so near that a negative U isn't shown.", "Counting from the valence-band top, the study from r²SCAN's energies, in the same gap, has (+1/0) at 1.33 eV; (0/−1) at 1.55 eV.", "At a charge of +1, it has 1 S at 1.38 Å. At a charge of −1, it has 2 Cu at 1.62 Å and 1 Sr at 2.31 Å.", "HSE06 often makes so wide a gap too narrow, by a few tenths of an eV or, in the widest, by over 2 eV, so levels may lie further from one edge or both than is given, and one just inside the true gap may be missed."]}, "run_times": {"this_property": ["Our DFT code, r²SCAN single point (8 atoms, 64 k-points): 7 s on 4 vCPUs (AMD EPYC).", "Our DFT code, HSE06 single point (8 atoms, 64 k-points): 14 s on 16 vCPUs (AMD EPYC).", "Our DFT code, r²SCAN single point with band energies (8 atoms, 128 k-points, bands at 4 k-points): 9 s on 4 vCPUs (AMD EPYC).", "Our DFT code, r²SCAN DFPT Γ-point phonons, permittivity and Born charges with their ground state (8 atoms, 100 k-points, further k-points of its own for the field's response): 30 s on 16 vCPUs (AMD EPYC).", "pydefect, finite-size charge corrections, 13 runs: 2 to 3 s each on 4 vCPUs, summing to 27 s.", "Its runs, timed or not, include those on the perfect crystal, and the semilocal search for the defect's structures."]}}